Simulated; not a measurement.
{"formula": "FrPbBi", "space_group": "Imm2", "property": "effective masses", "method": {"name": "r²SCAN+rVV10 without spin–orbit coupling or phonons, as the bare bands' conductivity masses, averaged over each edge's carriers at 300 K", "program": "The DFT code and BoltzTraP2 26.3.1", "known_error": "In our tests against HSE06 with spin–orbit coupling, r²SCAN's mean masses were 8% off for the electrons of 12 semiconductors and 13% off for the holes of nine, which were mostly too light."}, "notes": ["A carrier's mass is the harmonic mean over directions.", "The distance to the next band is the least at one k-point, among the states within 0.1 eV of the edge.", "Spin–orbit coupling on its heavy atoms can change the masses markedly.", "Coordinates of k are in the reciprocal axes of the conventional cell.", "The remaining notes are on the crystal's structure and ground state.", "Nearly all the compounds of Fr from which the hull is built are copies of like elements' compounds, so a missing competing phase is likelier than usual.", "The ground state's two gaps alone don't show whether spin–orbit coupling has inverted the bands.", "Without spin–orbit coupling, the gap in r²SCAN+rVV10 of a compound of Pb, Bi or Po can be far wider than the real one, as it is in PbTe and Bi₂Te₃."], "caution": "Some of these results are doubtful; see the notes after them.", "values": {"electron_mass_mₑ": 0.27, "electron_masses_by_direction_mₑ": {"along a": 0.095, "along b": 2.3, "along c": 5.5}, "electron_density_of_states_mass_mₑ": 1.4, "effective_density_of_conduction_states_at_300_K_per_cm3": 4.2e+19, "conduction_bottom_at": "near k = (0.5, 0, 0)", "distance_to_the_next_conduction_band_eV": 0.24, "hole_mass_mₑ": 0.53, "hole_masses_by_direction_mₑ": {"along b": 0.19, "along c": 2.5, "along a": 8.9}, "hole_density_of_states_mass_mₑ": 2.8, "effective_density_of_valence_states_at_300_K_per_cm3": 1.2e+20, "valence_top_at": "zone-boundary point k = (0.5, 0.5, 0.5)", "distance_to_the_next_valence_band_eV": 0.42}, "structure": {"cell": {"a": 7.042, "b": 7.299, "c": 10.156}, "sites": [["Fr", "2a", 0, 0, 0], ["Fr", "2b", 0, 0.5, 0.2528], ["Pb", "4d", 0, 0.2143, 0.6051], ["Bi", "4c", 0.216, 0, 0.3874]], "relaxed_in": "r²SCAN+rVV10", "starting_structure": "a guess, made by putting other elements into another crystal's structure, with its cell estimated from like compounds, by learned potentials and a fit to DFT's volumes"}, "ground_state": {"method": "r²SCAN+rVV10", "program": "dft", "energy_above_hull_meV_per_atom": 0, "magnetic_order": "none"}, "notes_on_the_results": {"notes": ["Spin–orbit coupling may invert these bands, which would make these masses false."]}, "run_times": {"this_property": ["r²SCAN+rVV10 single point with band energies (6 atoms, 108 k-points, bands at 38 k-points): 61 s on 4 vCPUs (Intel Xeon).", "r²SCAN+rVV10 single point with band energies, 5 runs (6 atoms, 108 k-points): from 27 s to 72 s (both of those: bands at 320 k-points) on 16 vCPUs, summing to 4.0 min.", "BoltzTraP2, band interpolation and Boltzmann transport (6 atoms, 3 bands, 742 irreducible k-points): 18 s on 4 vCPUs (AMD EPYC).", "Together these used 68 vCPU-minutes."]}}